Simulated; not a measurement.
{"formula": "CaB12", "space_group": "Fm-3m", "property": "optical response and colour of a metal", "method": {"name": "r²SCAN", "program": "dft", "known_error": "In our tests on 21 metals, its reflectance near 633 nm missed the measured one by 4 percentage points in the median, but by 19 to 28 in copper, TiN and AuAl₂, and in an earlier test by 38 in VN."}, "notes": ["The spectrum is that of independent particles, without local fields or spin–orbit coupling. The free electrons' damping isn't calculated, but taken as 0.1 eV. The transitions between bands are smeared by 0.1 eV, and their lifetimes, which would smooth peaks and dips, are left out.", "A reflectance is a flat surface's at normal incidence, and the colour is that of its mirror reflection in daylight. They and ε are means over polarisations. The film is free-standing and has that mean ε, and the sunlight is AM1.5G. The sphere is far smaller than the wavelength, and a value for a range is a mean over photon energy. The dip is the lowest clear local minimum from 390 to 750 nm, and its place is only rough."], "caution": "Some of these results are doubtful; see the notes after them.", "structure": {"cell": {"a": 7.507}, "sites": [["Ca", "4a", 0, 0, 0], ["B", "48i", 0.5, 0.1681, 0.1681]], "relaxed_in": "r²SCAN", "starting_structure": "a calculated one from the Open Quantum Materials Database"}, "values": {"unscreened_plasma_energy_of_free_electrons_eV": null, "lowest_plasmon_eV": null, "interband_onset_eV": 0.64, "reflectance_percent": {"450 nm": 35, "550 nm": 35, "633 nm": 38, "650 nm": 39}, "permittivity_at_633_nm": {"ε1": 8.4, "ε2": 11}, "dip_in_reflectance": {"wavelength_nm": 470, "reflectance_percent": 34}, "interband_ε2": {"0.5 eV": 0.18, "0.75 eV": 2.4, "1 eV": 4.7, "1.25 eV": 19, "1.5 eV": 18, "2 eV": 11, "3 eV": 10, "5 eV": 6.9}, "colour_CIELAB": {"L*": 66, "a*": 2, "b*": 1, "C*": 2}, "sunlight_absorbed_by_an_opaque_piece_percent": 59, "daylight_through_a_10_nm_film_percent": 40, "absorption_of_a_small_sphere_in_water_um2_per_um3": {"400 to 700 nm": 9.4, "700 to 1350 nm": 3.5}, "mean_interband_ε2_from_800_to_2500_nm": 9.0}, "ground_state": {"method": "r²SCAN", "program": "dft", "energy_above_hull_meV_per_atom": 112, "magnetic_order": "none"}, "notes_on_the_results": {"notes": ["In this method it is a semimetal, whose few free carriers depend on how the Fermi level is smeared. Their plasma energy comes out about 0.5 eV, which is too rough to count as a value, and the plasmon gets none either.", "Up to 8 eV, the mean ε₂ of the transitions between bands has local peaks of 22 at 1.4 eV, 16 at 4.0 eV, 8.6 at 5.3 eV and 8.5 at 7.0 eV. It first reaches 1 at 0.64 eV.", "Between 0.5 and 5 eV, a small sphere of it in water absorbs with its most prominent peak at 4.48 eV, where its cross-section for each volume is 59 μm² per μm³ and ε is −0.71 + 7.0i. The sphere's plasmon needs ε₁ near −3.5 and a small ε₂.", "The remaining notes are on the crystal's structure and ground state.", "The ground state's bands, in r²SCAN, touch or overlap only slightly, and that functional can close a real gap."]}, "run_times": {"this_property": ["r²SCAN single point with independent-particle optics (13 atoms, 7×7×7 k-mesh, 67 bands, k·p interpolation between the k-points): 24 s on 4 vCPUs (Intel Xeon)."]}}